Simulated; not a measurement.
{"formula": "Sc2MgZn16", "space_group": "R3m", "property": "optical response and colour of a metal", "method": {"name": "r²SCAN", "program": "dft", "known_error": "In our tests on 21 metals, its reflectance near 633 nm missed the measured one by 4 percentage points in the median, but by 19 to 28 in copper, TiN and AuAl₂, and in an earlier test by 38 in VN."}, "notes": ["The spectrum is that of independent particles, without local fields or spin–orbit coupling. The free electrons' damping isn't calculated, but taken as 0.1 eV. The transitions between bands are smeared by 0.1 eV, and their lifetimes, which would smooth peaks and dips, are left out.", "A reflectance is a flat surface's at normal incidence, and the colour is that of its mirror reflection in daylight. They and ε are means over polarisations. The film is free-standing and has that mean ε, and the sunlight is AM1.5G. The sphere is far smaller than the wavelength, and a value for a range is a mean over photon energy. The dip is the lowest clear local minimum from 390 to 750 nm, and its place is only rough.", "The lowest plasmon is taken as the first energy at which ε₁ rises through zero with an ε₂ under 2, or under 5 if that zero is sharp. The strongest peak of energy loss can lie far higher. Over 8 eV ε₁ often grazes zero, so the plasmon can be many eV wide, and another zero could have counted. Its energy hasn't been tested against measurement."], "structure": {"cell": {"a": 8.792, "c": 12.922}, "sites": [["Sc", "3a", 0, 0, 0], ["Sc", "3a", 0, 0, 0.3225], ["Mg", "3a", 0, 0, 0.5686], ["Zn", "3a", 0, 0, 0.7764], ["Zn", "9b", 0.1615, 0.8385, 0.1464], ["Zn", "9b", 0.1684, 0.8316, 0.4946], ["Zn", "9b", 0.1732, 0.8268, 0.842], ["Zn", "18c", 0.0002, 0.3039, 0.6615]], "relaxed_in": "r²SCAN", "starting_structure": "a calculated one from the Alexandria database"}, "values": {"unscreened_plasma_energy_of_free_electrons_eV": 4.14, "least_unscreened_plasma_energy_over_polarisations_eV": 4.07, "polarisation_of_plasmon_and_onset": "none, as they are those of the mean ε", "lowest_plasmon_eV": 12.69, "interband_onset_eV": null, "reflectance_percent": {"450 nm": 65, "550 nm": 60, "633 nm": 58, "650 nm": 58}, "permittivity_at_633_nm": {"ε1": 2.5, "ε2": 28}, "dip_in_reflectance": {"wavelength_nm": 630, "reflectance_percent": 58}, "interband_ε2": {"0.5 eV": 110, "0.75 eV": 66, "1 eV": 36, "1.25 eV": 31, "1.5 eV": 30, "2 eV": 28, "3 eV": 24, "5 eV": 4.6}, "colour_CIELAB": {"L*": 82, "a*": 0, "b*": -4, "C*": 4}, "sunlight_absorbed_by_an_opaque_piece_percent": 36, "daylight_through_a_10_nm_film_percent": 14, "width_of_hyperbolic_range_eV": 0.0, "absorption_of_a_small_sphere_in_water_um2_per_um3": {"400 to 700 nm": 9.0, "700 to 1350 nm": 4.4}, "mean_interband_ε2_from_800_to_2500_nm": 49}, "ground_state": {"method": "r²SCAN", "program": "dft", "energy_above_hull_meV_per_atom": 14, "magnetic_order": "none"}, "notes_on_the_results": {"notes": ["The free electrons' plasma energy is 4.14 eV (4.1 across c and 4.3 along c). The mean ε₁ first rises through zero at 1.43 eV, but with an ε₂ of 30 that is too damped to count as a plasmon. The lowest zero that is sharp, or has little loss, is the plasmon at 12.69 eV.", "The mean ε₂ of the transitions between bands is already over 1 at 0.3 eV, the lowest energy that is looked at, so no onset is given. A clear window, in which it stays under 1 just above the plasmon, is looked for only where the plasmon lies under 5 eV.", "The absorption of a small sphere of it in water has no strong, clear peak between 0.5 and 5 eV, but rises to 54 μm² per μm³ by 5 eV. The sphere's plasmon needs ε₁ near −3.5 and a small ε₂.", "From 1.60 eV to 1.88 eV, ε₁ is negative for one polarisation and positive for another, and that is the widest of several such stretches. But to count as hyperbolic it has to be larger in size than ε₂ in both, and no such range is 0.05 eV wide. Within that stretch it comes nearest at 1.68 eV, where ε is −1.0 + 31i across c and 2.4 + 27i along c."]}, "run_times": {"this_property": ["r²SCAN single point with independent-particle optics (19 atoms, 200 k-points, 211 bands, k·p interpolation between the k-points): 2.6 min on 4 vCPUs (AMD EPYC)."]}}